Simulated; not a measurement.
{"formula": "AgSbTe2", "space_group": "P4/mmm", "property": "Bader charges", "method": {"name": "r²SCAN+rVV10, with Bader's analysis of the density", "program": "our DFT code", "known_error": "In our tests on over 100 crystals, our DFT code's and VASP's mean charges of an element differed by 0.01 e in the median, and by about 0.3 e at most, in perchlorates, where our DFT code's match a calculation with all the electrons."}, "notes": ["Sites are numbered by element in the order of the structure's list, and are given only where an element's atoms differ by 0.05 e or more.", "A Bader charge is not an oxidation state: in a salt it's usually smaller, and in an alloy it also counts how the atoms share the space.", "Our own script averages the atoms' charges, and gives any maximum of the density on a bond between two like atoms of a non-metal or metalloid to those atoms.", "Electrons between the atoms, as in an electride, count as an atom's unless the density has a maximum there.", "The values leave out spin–orbit coupling."], "caution": "The crystal's structure or ground state is in some doubt; see the notes after the results.", "structure": {"cell": {"a": 4.294, "c": 6.012}, "sites": [["Ag", "1a", 0, 0, 0], ["Sb", "1d", 0.5, 0.5, 0.5], ["Te", "1b", 0, 0, 0.5], ["Te", "1c", 0.5, 0.5, 0]], "relaxed_in": "r²SCAN+rVV10", "starting_structure": "a calculated one from the Materials Project"}, "values": {"mean_charges_e": {"Ag": 0.23, "Sb": 0.43, "Te": -0.33}, "charges_of_unlike_sites_e": {"Te1": -0.3, "Te2": -0.36}, "mean_basin_volumes_Å3": {"Ag": 21.1, "Sb": 25.6, "Te": 32.1}}, "ground_state": {"method": "r²SCAN+rVV10", "program": "our DFT code", "energy_above_hull_meV_per_atom": 67, "magnetic_order": "none"}, "notes_on_the_results": {"notes": ["The remaining notes are on the crystal's structure and ground state.", "Another structure of this formula, one from the Materials Project in space group R-3m, lies 57 meV per atom below the crystal."]}, "run_times": {"this_property": ["Our DFT code, r²SCAN+rVV10 single point with Bader charges (4 atoms, 1,936 k-points): 21 s on 4 vCPUs (AMD EPYC)."]}}